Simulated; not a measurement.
{"formula": "BiB3S6", "space_group": "P1", "property": "orbital make-up of the electronic states", "method": {"name": "r²SCAN, with Löwdin's projections of the states", "program": "our DFT code", "known_error": "In our tests on 61 crystals, our DFT code and VASP agreed within 0.05 eV on a centre and 1 point on a share nine times in ten, but another choice of orbitals often changes a share by 10 to 60% of itself, and typically moves a centre by 0.1 eV, or by 0.3 for an early metal's d and 0.7 for a metal's p."}, "notes": ["Our DFT code projects the states on free atoms' orbitals, made orthogonal by Löwdin's method, and our own script averages over energy, so counts and shares are approximate.", "A shell's centre is the mean energy of the middle 80% of its filled states, over all its element's atoms, and its marks are the means around their 10% and 90% points. Its count includes its share of the bonds, so a formally empty shell has one too.", "Energies are from the valence-band top, and states are counted down to −17 eV. A shell may have gaps between its marks, so its centre is a mean and needn't be a level. Weight in a distant band can pull a mark far out, and the centre too.", "The shares of the highest filled and the lowest empty state are means over any states that are degenerate with them. Those within 0.3 eV can differ, since a flatter band nearby can outweigh that state.", "The rest of the states lies in shells that aren't named, such as most elements' outer s, or in no orbital, as between the atoms.", "These states are calculated without spin–orbit coupling, which would split Bi 6p.", "The remaining notes are on the crystal's structure and ground state.", "Without spin–orbit coupling, the gap in r²SCAN of a compound of Pb, Bi or Po can be far wider than the real one, as it is in PbTe and Bi₂Te₃.", "With spin–orbit coupling a gap in r²SCAN is usually too narrow, so it needn't be nearer the real one than the gap without."], "values": {"filled_shells": {"Bi 6s": {"electrons_per_atom": 1.9, "centre_eV": -10.6, "lower_mark_eV": -14.0, "upper_mark_eV": -5.0}, "Bi 6p": {"electrons_per_atom": 2.2, "centre_eV": null, "lower_mark_eV": null, "upper_mark_eV": -1.3}, "B 2p": {"electrons_per_atom": 2.3, "centre_eV": null, "lower_mark_eV": null, "upper_mark_eV": -2.6}, "S 3p": {"electrons_per_atom": 4.3, "centre_eV": -3.42, "lower_mark_eV": -7.6, "upper_mark_eV": -0.7}}, "shares_within_0.3_eV_of_the_valence_band_top_percent": {"S 3p": 91, "Bi 6p": 3, "B 2p": 2, "Bi 6s": 1, "the rest": 4}, "shares_within_0.3_eV_of_the_conduction_band_bottom_percent": {"Bi 6p": 58, "S 3p": 20, "B 2p": 8, "the rest": 14}, "shares_of_the_highest_filled_state_percent": {"S 3p": 91, "Bi 6p": 3, "B 2p": 2, "Bi 6s": 1, "the rest": 4}, "shares_of_the_lowest_empty_state_percent": {"Bi 6p": 59, "S 3p": 19, "B 2p": 8, "the rest": 14}}, "structure": {"cell": {"a": 4.592, "b": 5.481, "c": 7.775, "alpha": 98.65, "beta": 92.38, "gamma": 114.33}, "sites": [["Bi", "1a", 0, 0, 0], ["B", "1a", 0.4475, 0.2428, 0.6632], ["B", "1a", 0.6951, 0.799, 0.5255], ["B", "1a", 1.0014, 0.3789, 0.3986], ["S", "1a", 0.0898, 0.0817, 0.461], ["S", "1a", 0.3509, 0.4125, 0.8664], ["S", "1a", 0.3748, 0.6493, 0.3341], ["S", "1a", 0.5479, 0.9527, 0.723], ["S", "1a", 0.7292, 0.2589, 0.1815], ["S", "1a", 0.8214, 0.5234, 0.5949]], "relaxed_in": "r²SCAN", "starting_structure": "a calculated one from the Open Quantum Materials Database"}, "ground_state": {"method": "r²SCAN", "program": "our DFT code", "energy_above_hull_meV_per_atom": 92, "magnetic_order": "none"}, "notes_on_the_results": {"notes": ["Part of Bi 6p lies far down, among the s bands, which pull its lower mark down to −10.7 eV, and can pull its centre too, which comes out at −3.88 eV, so neither is given as a value.", "Part of B 2p lies far down, among the s bands, which pull its lower mark down to −14.2 eV, and can pull its centre too, which comes out at −7.08 eV, so neither is given as a value."]}, "run_times": {"this_property": ["Our DFT code, r²SCAN single point with density of states (10 atoms, 120 k-points, 1,144-point k-mesh for the density of states): 35 s on 16 vCPUs (AMD EPYC)."]}}